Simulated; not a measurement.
{"formula": "Cu12VAs3S16", "space_group": "R3c", "property": "electric field gradients and quadrupole couplings", "method": {"name": "r²SCAN", "program": "dft", "known_error": "In our tests on 74 crystals, 83 quadrupole couplings of various elements lay typically 10% from the measured ones, and within 25% four times in five, though small ones can be far off."}, "notes": ["The gradients are for atoms at rest. Vzz is the tensor's principal value of largest size. A coupling is the size of eQVzz/h, for the isotope's tabulated quadrupole moment Q (Stone, IAEA, INDC(NDS)-0833, 2021). A site's number counts its element's sites in the structure's order.", "The remaining notes are on the crystal's structure and ground state.", "r²SCAN puts Cu's and Ag's filled d levels too high, so such a compound's gap is typically 0.6 to 1.1 eV too narrow, and can close."], "values": {"sites": {"Cu1": {"Vzz_1e21_V_per_m2": -1.93, "asymmetry": 0.56, "Vzz_axis": "at 39° to its shortest bond (to S)", "isotope": "63Cu", "quadrupole_coupling_size_MHz": 10.2, "highest_NQR_line_MHz": 5.39}, "Cu2": {"Vzz_1e21_V_per_m2": 3.14, "asymmetry": 0.04, "Vzz_axis": "towards a neighbouring S", "isotope": "63Cu", "quadrupole_coupling_size_MHz": 16.7, "highest_NQR_line_MHz": 8.35}, "Cu3": {"Vzz_1e21_V_per_m2": 6.65, "asymmetry": 0.57, "Vzz_axis": "at 84° to its shortest bond (to S)", "isotope": "63Cu", "quadrupole_coupling_size_MHz": 35.4, "highest_NQR_line_MHz": 18.6}, "Cu4": {"Vzz_1e21_V_per_m2": 6.04, "asymmetry": 0.39, "Vzz_axis": "at 40° to its shortest bond (to S)", "isotope": "63Cu", "quadrupole_coupling_size_MHz": 32.1, "highest_NQR_line_MHz": 16.5}, "V": {"Vzz_1e21_V_per_m2": -0.82, "asymmetry": 0.0, "isotope": "51V", "quadrupole_coupling_size_MHz": 1.03, "highest_NQR_line_MHz": 0.22}, "As": {"Vzz_1e21_V_per_m2": -3.56, "asymmetry": 0.12, "isotope": "75As", "quadrupole_coupling_size_MHz": 26.8, "highest_NQR_line_MHz": 13.4}, "S1": {"Vzz_1e21_V_per_m2": -3.12, "asymmetry": 0.0, "isotope": "33S", "quadrupole_coupling_size_MHz": 5.23, "highest_NQR_line_MHz": 2.62}, "S2": {"Vzz_1e21_V_per_m2": 18.1, "asymmetry": 0.05, "isotope": "33S", "quadrupole_coupling_size_MHz": 30.3, "highest_NQR_line_MHz": 15.2}, "S3": {"Vzz_1e21_V_per_m2": 18.3, "asymmetry": 0.05, "isotope": "33S", "quadrupole_coupling_size_MHz": 30.7, "highest_NQR_line_MHz": 15.4}, "S4": {"Vzz_1e21_V_per_m2": 20.7, "asymmetry": 0.24, "isotope": "33S", "quadrupole_coupling_size_MHz": 34.7, "highest_NQR_line_MHz": 17.5}, "S5": {"Vzz_1e21_V_per_m2": -0.48, "asymmetry": 0.22, "isotope": "33S", "quadrupole_coupling_size_MHz": 0.805, "highest_NQR_line_MHz": 0.406}, "S6": {"Vzz_1e21_V_per_m2": 18.3, "asymmetry": 0.06, "isotope": "33S", "quadrupole_coupling_size_MHz": 30.7, "highest_NQR_line_MHz": 15.3}}}, "structure": {"cell": {"a": 14.851, "c": 18.169}, "sites": [["Cu", "18b", 0.0019, 0.2458, 0.0028], ["Cu", "18b", 0.002, 0.5005, 1], ["Cu", "18b", 0.0851, 0.1714, 0.6617], ["Cu", "18b", 0.1706, 0.084, 0.3354], ["V", "6a", 0, 0, 0.249], ["As", "18b", 0.0021, 0.2504, 0.5017], ["S", "6a", 0, 0, 0.3695], ["S", "18b", 0.0009, 0.2547, 0.3773], ["S", "18b", 0.0017, 0.2524, 0.8765], ["S", "18b", 0.0744, 0.1602, 0.5368], ["S", "18b", 0.1618, 0.0801, 0.2089], ["S", "18b", 0.1668, 0.3365, 0.209]], "relaxed_in": "r²SCAN", "starting_structure": "a calculated one from the Materials Project"}, "ground_state": {"method": "r²SCAN", "program": "dft", "energy_above_hull_meV_per_atom": 22, "magnetic_order": "none"}, "notes_on_the_results": {"notes": ["By Löwdin's projections, Cu2's d orbitals hold 9.75 electrons, and dxy + dx²−y² − (dxz + dyz)/2 − dz² is −0.02, with z along the axis of Vzz; Cu3's d orbitals hold 9.74 electrons, and dxy + dx²−y² − (dxz + dyz)/2 − dz² is +0.07, with z along the axis of Vzz; Cu4's d orbitals hold 9.74 electrons, and dxy + dx²−y² − (dxz + dyz)/2 − dz² is +0.08, with z along the axis of Vzz. These counts move charge from anions to cations, so they compare only between sites with like neighbours, and to about 0.03 electron. A positive imbalance makes Vzz more positive, but uneven p orbitals, which aren't counted, often outweigh it."]}, "run_times": {"this_property": ["r²SCAN single point with electric field gradients (64 atoms, 32 k-points): 48 s on 16 vCPUs (AMD EPYC).", "r²SCAN single point (64 atoms, 32 k-points): 6.0 min on 16 vCPUs (Intel Xeon).", "Together these used 1.8 vCPU-hours."]}}